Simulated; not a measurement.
{"formula": "Ca2ZrMoO6", "space_group": "P2_1/c", "property": "band gap and magnetic moments under pressure", "method": {"name": "r²SCAN+U (U = 2.7 eV on Mo), from cells of slightly less and more volume with the shape and atoms relaxed, at 0 K", "program": "dft", "known_error": "In our tests of r²SCAN on nine mostly stiff crystals without moments, the gap's dE/d ln V was on average 1.0 eV from the measured one and its dE/dP 7 meV per GPa, though a soft crystal's error per GPa can be many times that, and those tests say nothing of a magnet's slopes."}, "notes": ["The remaining notes are on the crystal's structure and ground state.", "The gap in r²SCAN+U may be too narrow, but a U on Mo or W can also open a gap in a crystal that is really a metal.", "r²SCAN+U can choose the wrong magnetic order, or give one to a crystal that really has none."], "caution": "Some of these results are doubtful; see the notes after them.", "structure": {"cell": {"a": 5.543, "b": 5.713, "c": 9.645, "beta": 125.28}, "sites": [["Ca", "4e", 0.2656, 0.0519, 0.7492], ["Zr", "2a", 0, 0, 0], ["Mo", "2d", 0.5, 0, 0.5], ["O", "4e", 0.1532, 0.0353, 0.2554], ["O", "4e", 0.2559, 0.7053, 0.0567], ["O", "4e", 0.3588, 0.2095, 0.0538]], "relaxed_in": "r²SCAN+U (U = 2.7 eV on Mo)", "starting_structure": "a calculated one from the Alexandria database"}, "values": {"gap_slope_with_pressure_meV_per_GPa": -4.0, "gap_slope_with_log_volume_eV": 0.69, "least_direct_gap_slope_with_log_volume_eV": 0.41, "log_moment_slope_with_log_volume": 0.19, "hydrostatic_bulk_modulus_GPa": 170}, "ground_state": {"method": "r²SCAN+U", "program": "dft", "energy_above_hull_meV_per_atom": 8, "band_gap_eV": 1.46, "magnetic_order": "antiferromagnetic"}, "notes_on_the_results": {"notes": ["With 2% less and more volume (steps of 0.02 in ln V), and the shape and atoms relaxed, in the same magnetic order, the pressure changes by +3.54 and −3.26 GPa, which is a bulk modulus of 170 GPa. Each 1% of volume changes a by 0.37%, b by 0.28% and c by 0.37%, and the angles too.", "The r²SCAN+U gap changes by −14 meV when squeezed and by +13 meV when stretched, so dE/d ln V is 0.69 eV and dE/dP is −4.0 meV per GPa.", "The least direct gap changes by −8 meV when squeezed and by +8 meV when stretched, so its dE/d ln V is 0.41 eV and its dE/dP is −2.4 meV per GPa.", "The integral of the spin density's size, which is 0.21 μB per atom, changes by −0.38% when squeezed and by +0.38% when stretched, so d ln m/d ln V is 0.19.", "A slope of under 1 eV in the volume is within the method's error, so even its sign is unsure."]}, "run_times": {"this_property": ["r²SCAN+U relaxation in a fixed cell, 9 runs (40 atoms, 96 k-points, spin-polarised): from 2.3 min (2 steps) to 7.3 min (6 steps) on 16 vCPUs (AMD EPYC), summing to 42 min.", "r²SCAN+U single point with band energies, 3 runs (40 atoms, 96 k-points, bands at 56 k-points, spin-polarised): 95 s to 2.9 min each on 16 vCPUs (AMD EPYC), summing to 6.1 min.", "Together these used 13 vCPU-hours."]}}